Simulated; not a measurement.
{"formula": "CaBr2·6H2O", "space_group": "P321", "property": "electric field gradients and quadrupole couplings", "method": {"name": "r²SCAN+rVV10", "program": "dft", "known_error": "In our tests on 74 crystals, 83 quadrupole couplings of various elements lay typically 10% from the measured ones, and within 25% four times in five, though small ones can be far off."}, "notes": ["The gradients are for atoms at rest. Vzz is the tensor's principal value of largest size. A coupling is the size of eQVzz/h, for the isotope's tabulated quadrupole moment Q (Stone, IAEA, INDC(NDS)-0833, 2021). A site's number counts its element's sites in the structure's order.", "Our tests had no ²H. Where water or a CH₃, NH₃ or NH₄ group turns, a measured coupling is an average, and can be far smaller.", "The remaining notes are on the crystal's structure and ground state.", "The gap in r²SCAN+rVV10 is typically 20 to 30% too narrow, by our tests."], "caution": "Some of these results are doubtful; see the notes after them.", "structure": {"cell": {"a": 8.053, "c": 3.903}, "sites": [["Ca", "1a", 0, 0, 0], ["O", "3e", 0.3015, 0, 0], ["O", "3f", 0.7952, 0, 0.5], ["H", "6g", 0.0968, 0.4229, 0.0984], ["H", "6g", 0.1097, 0.7759, 0.5286], ["Br", "2d", "1/3", "2/3", 0.4447]], "relaxed_in": "r²SCAN+rVV10", "starting_structure": "a measured one from the Crystallography Open Database"}, "values": {"sites": {"Ca": {"Vzz_1e21_V_per_m2": 0.132, "asymmetry": 0.0, "isotope": "43Ca", "quadrupole_coupling_size_MHz": 0.13, "highest_NQR_line_MHz": 0.028}, "O1": {"Vzz_1e21_V_per_m2": -15.2, "asymmetry": 0.71, "isotope": "17O", "quadrupole_coupling_size_MHz": 9.41, "highest_NQR_line_MHz": 2.61}, "O2": {"Vzz_1e21_V_per_m2": -13.4, "asymmetry": 0.81, "isotope": "17O", "quadrupole_coupling_size_MHz": 8.29, "highest_NQR_line_MHz": 2.26}, "H1": {"Vzz_1e21_V_per_m2": 3.79, "asymmetry": 0.14, "isotope": "2H", "quadrupole_coupling_size_MHz": 0.262, "highest_NQR_line_MHz": 0.206}, "H2": {"Vzz_1e21_V_per_m2": 3.73, "asymmetry": 0.1, "isotope": "2H", "quadrupole_coupling_size_MHz": 0.258, "highest_NQR_line_MHz": 0.2}, "Br": {"Vzz_1e21_V_per_m2": -6.99, "asymmetry": 0.0, "Vzz_axis": "along c", "isotope": "79Br", "quadrupole_coupling_size_MHz": 52.1, "highest_NQR_line_MHz": 26.1}}}, "ground_state": {"method": "r²SCAN+rVV10", "program": "dft", "energy_above_hull_meV_per_atom": 0, "magnetic_order": "none"}, "notes_on_the_results": {"notes": ["By Löwdin's projections, Br's p orbital along the axis of Vzz holds 1.91 electrons, and the two across it 1.85 each on average. These counts move charge from anions to cations, so they compare only between sites with like neighbours, and to about 0.03 electron. In our tests an imbalance of under 0.2 electron followed the gradient poorly.", "Where the asymmetry is near 1, Vzz's sign and axis say little.", "The remaining notes are on the crystal's structure and ground state.", "Its volume ends 5% smaller than in the measured structure from which it began. The calculation leaves out thermal and zero-point expansion."]}, "run_times": {"this_property": ["r²SCAN+rVV10 single point with electric field gradients (21 atoms, 250 k-points): 9 s on 16 vCPUs (AMD EPYC).", "r²SCAN+rVV10 single point (21 atoms, 250 k-points): 8 s on 16 vCPUs (AMD EPYC).", "Together these used 4.5 vCPU-minutes."]}}